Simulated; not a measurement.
{"formula": "HgCd3Te4", "space_group": "I-42m", "property": "point defect", "of": {"defect": "Fe on Cd's site", "site": ["Cd", "2b", 0, 0, 0.5]}, "method": {"name": "HSE06 supercell at one k-point, with the atoms held where r²SCAN+rVV10 left them after a search in PBEsol, and corrected for its size", "program": "VASP 6.6.1, with our DFT code for the band gap and the permittivities, and pydefect 0.10.1 for the correction", "known_error": "Twelve levels of V to Ni in five semiconductors, none an oxide or halide, lay 0.2 eV too near the valence band on average and up to 0.75."}, "notes": ["Where Fe has a partly filled d or f shell, its levels are less sure, since its structures and spins are r²SCAN's, and a hybrid too can misplace such a shell.", "An electron that might trap itself beside it wasn't sought. Places off the site weren't searched at a charge of 0, and so small an ion may lie lower at one. Only the nearest neighbours are listed, so longer bonds may be left out.", "The remaining notes are on the crystal's structure and ground state.", "Without spin–orbit coupling, a narrow gap in r²SCAN+rVV10 of a compound of Sb, Te, Hg or Tl can be too wide as well as too narrow.", "With spin–orbit coupling a gap in r²SCAN+rVV10 is usually too narrow, so it needn't be nearer the real one than the gap without."], "caution": "Some of these results are doubtful; see the notes after them.", "values": {"host_band_gap_eV": 1.15, "stable_charges": [0], "transition_levels": []}, "structure": {"cell": {"a": 6.518, "c": 13.042}, "sites": [["Hg", "2a", 0, 0, 0], ["Cd", "2b", 0, 0, 0.5], ["Cd", "4d", 0, 0.5, 0.25], ["Te", "8i", 0.2494, 0.2494, 0.3747]], "relaxed_in": "r²SCAN+rVV10", "starting_structure": "a calculated one from the Alexandria database"}, "ground_state": {"method": "r²SCAN+rVV10", "program": "our DFT code", "energy_above_hull_meV_per_atom": 3, "magnetic_order": "none"}, "notes_on_the_results": {"notes": ["Charges from +4 to −2 were calculated, in a supercell of 48 atoms whose images lie 12.2 Å apart. There, at one mean-value k-point, away from Γ, VASP relaxed 32 defect structures with PBEsol, and then, with r²SCAN+rVV10, the best at each charge that the defect held. A relaxation stops, often at its first step in the second functional, once it is predicted to gain under 4 meV more in the first or 8 meV in the second, and that gain is counted. One that runs out of steps may have up to 50 meV left. The size correction (after Kumagai and Oba) uses a static permittivity of 12.9. Of two sites it is on the one that is lowest at a charge of 0, by 0.04 eV in PBEsol. Its other charges were started only there, and on another site its levels may differ.", "VASP then ran HSE06 on three of the defect's structures and on the perfect cell, with the atoms held. Those are the states that were stable in r²SCAN or might become so, and the hybrid hasn't tested any other charge. The valence-band top is the perfect cell's highest level, moved by r²SCAN's step from its k-point to the true top, and the gap of 1.1 eV is HSE06's by our DFT code. These values leave out spin–orbit coupling, which narrows the ground state's gap by 0.25 eV.", "The defect is neutral at every Fermi level, with no level found in the gap. No positive state was found to be stable in the gap (though the crossing (+1/0) lies only 0.13 eV inside the valence band). No negative state was found to be stable in the gap.", "Counting from the valence-band top, the study from r²SCAN+rVV10's energies, in the same gap, has (+1/0) at 0.34 eV.", "At a charge of 0, with four unpaired electrons and 96% of the atoms' spin on one Fe, it has 4 Te at 2.64 Å, where Cd had 4 Te at 2.82 Å.", "Another form of this crystal is 1 meV per atom lower, so this one may be unstable to a distortion that this supercell can't hold."]}, "run_times": {"this_property": ["Our DFT code, r²SCAN single point, 2 runs (8 atoms): 5 s (32 k-points) and 15 s (147 k-points) on 4 vCPUs (Intel Xeon 6975P-C).", "Our DFT code, r²SCAN single point with band energies, 3 runs (8 atoms, 75 k-points): from 7 s (bands at 4 k-points) to 22 s (bands at 61 k-points) on 4 vCPUs (AMD EPYC), summing to 49 s.", "Our DFT code, HSE06 single point (8 atoms, 75 k-points): 80 s on 16 vCPUs (Intel Xeon).", "Our DFT code, r²SCAN DFPT Γ-point phonons, permittivity and Born charges with their ground state (8 atoms, 147 k-points, further k-points of its own for the field's response): 69 s on 16 vCPUs (AMD EPYC).", "pydefect, finite-size charge corrections, 36 runs: 2 to 3 s each on 4 vCPUs, summing to 73 s.", "Its runs, timed or not, include those on the perfect crystal, and the semilocal search for the defect's structures."]}}